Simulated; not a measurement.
{"formula": "Ca6SnO8", "space_group": "Fm-3m", "property": "point defect", "of": {"defect": "Sn vacancy"}, "method": {"name": "r²SCAN supercell at one k-point, searched from several starting structures in PBEsol, corrected for its size, and set against HSE06's band edges", "program": "VASP 6.6.1, with our DFT code for the band edges and the permittivity, and pydefect 0.10.1 for the correction", "known_error": "This sort of defect wasn't checked systematically, but donors' levels deeper than 0.1 eV were 0.4 eV from measured ones on average, and anion vacancies' 0.6 eV; formation energies were 0.5 eV off for Schottky and Frenkel pairs, nearly all in halides, and a like calculation of neutral oxygen vacancies was 0.8 eV off."}, "notes": ["Each charge's spin was chosen at a k-point that splits degenerate levels, and in PBEsol unless another came close there, so a higher one may be the true one. Only the nearest neighbours are listed, so longer bonds may be left out.", "The remaining notes are on the crystal's structure and ground state.", "The gap in r²SCAN is typically 20 to 30% too narrow, by our tests."], "caution": "Some of these results are doubtful; see the notes after them.", "structure": {"cell": {"a": 9.521}, "sites": [["Ca", "24d", 0, 0.25, 0.25], ["Sn", "4a", 0, 0, 0], ["O", "8c", 0.25, 0.25, 0.25], ["O", "24e", 0.2208, 0, 0]], "relaxed_in": "r²SCAN", "starting_structure": "a calculated one, made by putting other elements into a structure from the Materials Project or the Crystallography Open Database and relaxing it with the learned potential PET-OMat"}, "values": {"stable_charges": null, "transition_levels": null, "formation_energy_with_fermi_level_at_valence_band_top_eV": null, "formation_energy_with_fermi_level_in_mid_gap_eV": null}, "ground_state": {"method": "r²SCAN", "program": "our DFT code", "energy_above_hull_meV_per_atom": 14, "magnetic_order": "none"}, "notes_on_the_results": {"notes": ["Charges from +4 to −4 were calculated, in a supercell of 60 atoms whose images lie 9.5 Å apart. There, at one mean-value k-point, away from Γ, VASP relaxed 62 defect structures with PBEsol, and then, with r²SCAN, the best at each charge that the defect held. A relaxation stops, often at its first step in the second functional, once it is predicted to gain under 4 meV more in the first or 8 meV in the second, and that gain is counted. One that runs out of steps may have up to 50 meV left. The size correction (after Kumagai and Oba) uses a static permittivity of 11.1.", "The band edges are HSE06's, by our DFT code, 4.9 eV apart. Aligned by the mean electrostatic potential, HSE06's valence-band top lies 0.73 eV below r²SCAN's, and its conduction-band bottom 0.29 eV above r²SCAN's, whose gap is 3.89 eV with the supercell's settings. These values leave out spin–orbit coupling, which hardly changes the ground state's gap. Unless it is said below, a deep level stays put while those edges move, so its depth changes by that edge's shift.", "The defect's levels aren't settled, since at a charge of +1 a run didn't finish or didn't settle.", "The study goes on without counting those runs of the defect, so none of the numbers below is settled. That leaves no calculated state at a charge of +1, though one there may be stable. It may lie far lower, so any formation energy below may be far too high, and any charge beyond those that were calculated is a guess. As the Fermi level rises through the gap, the defect's charge goes from +4 to +2, then 0, then −1, then −2, then −3, then −4. (+4/+2) lies 0.26 eV above the valence-band top and 4.64 eV below the conduction-band bottom. It takes more than one electron at once (negative U), and there the charge +3 lies 0.10 eV higher. (+2/0) isn't settled: at a charge of +1, a state that holds its electron may be missing. Whatever that state's energy, the charges +2 and 0 cross 1.08 eV above the valence-band top and 3.83 eV below the conduction-band bottom. The charge of 0 may not be stable at all, since the state at a charge of +1 may lie lower. (0/−1) lies 1.63 eV above the valence-band top and 3.27 eV below the conduction-band bottom. (−1/−2) lies 1.96 eV above the valence-band top and 2.95 eV below the conduction-band bottom. (−2/−3) isn't settled: it comes out 2.29 eV above the valence-band top and 2.62 eV below the conduction-band bottom, but would move towards the trapped hole's level by as much as that one is too deep. The crossing (−2/−4) doesn't depend on that, and lies 2.82 eV above the valence-band top. (−3/−4) lies 3.34 eV above the valence-band top and 1.56 eV below the conduction-band bottom: its hole traps itself on a single O (one with 4 Ca neighbours). That comes from the closed shell's own orbital, counted from the band edge, which avoids the self-interaction that spreads such a carrier. This level moves with that edge, so HSE06's shift is no part of its depth.", "At a charge of −4, its 6 nearest O (at first 2.10 Å away) move about 0.4 Å outwards. At a charge of −2, with two unpaired electrons and 90% of the atoms' spin on six O, its 6 nearest O (at first 2.10 Å away) move about 0.35 Å outwards. At a charge of −1, with three unpaired electrons and 91% of the atoms' spin on six O, its 6 nearest O (at first 2.10 Å away) move about 0.3 Å outwards. At a charge of 0, with four unpaired electrons and 92% of the atoms' spin on six O, its 6 nearest O (at first 2.10 Å away) move about 0.25 Å outwards. At a charge of +2, with two unpaired electrons and 91% of the atoms' spin on three O, one O atom nearby moves 1.7 Å towards the site, and then has 2 O at 1.47 Å. At a charge of −3 the defect has the trapped hole. 84% of its orbital is on one O. The O's 4 bonds to Ca, of 2.30 Å, lengthen by 0.12 Å.", "Formation energy, not settled: 5.20 eV with the Fermi level in mid-gap (4.00 eV at the valence-band top and −3.72 eV at the conduction-band bottom), under the conditions of growth that favour the defect most, with a chemical potential, counted from the element at 0 K, of −4.05 eV for Sn, in equilibrium with O₂ gas at 1000 K and 1 bar, solid CaO from the Materials Project and solid Ca₂SnO₄ from the Materials Project. Under the conditions that favour it least, it costs 4.05 eV more. Where the energy is below zero, the defect would form until it had moved the Fermi level. These energies put the crystal 14 meV per atom above its competing phases of other formulas, which is within the functional's error, so it is taken as level with them, which narrows the chemical potentials' range or fixes them.", "At a charge of −1 the defect can capture an electron from the conduction-band bottom, which frees 2.95 eV. Its luminescence isn't settled, since its levels aren't, so these numbers are only for information. The atoms then move, by 1.0 amu^½ Å in mass-weighted distance, and give 0.62 eV to phonons, so the emission peaks at 2.32 eV. Of that relaxation, 0.39 eV is the correction for the cell's size, mostly for the ions' polarisation beyond it. The motion and its forces are only those within the cell. By the forces that set off that motion, the phonons' mean energy is 51 meV, and so the Huang–Rhys factor is 12. That makes the band 0.42 eV wide at half its height in the cold, and 0.48 eV at 300 K. The two states' parabolas cross 2.2 eV up, which is the classical barrier to capture without light. Any error in HSE06's gap passes into these energies.", "At a charge of −2 or above, the vacancy's holes can bond the anions around it in many ways. So further starting structures brought those anions together, or moved one towards the empty site. The most promising new structures, if any, were also relaxed in r²SCAN, and count where it finds them clearly lower. A still lower one isn't ruled out. That near the valence-band top, and at so high a charge, (+4/+2) may not lie in the gap at all, given the error of the correction for the cell's size."]}, "run_times": {"this_property": ["Our DFT code, r²SCAN single point (15 atoms, 4×4×4 k-mesh): 5 s on 4 vCPUs (Intel Xeon).", "Our DFT code, HSE06 single point with band energies (15 atoms, 3×3×3 k-mesh, bands at 1 k-point): 18 s on 16 vCPUs (AMD EPYC).", "Our DFT code, r²SCAN single point with band energies (15 atoms, 5×5×5 k-mesh, bands at 4 k-points): 10 s on 4 vCPUs (AMD EPYC).", "Our DFT code, r²SCAN DFPT Γ-point phonons, permittivity and Born charges with their ground state (15 atoms, 4×4×4 k-mesh, further k-points of its own for the field's response): 35 s on 16 vCPUs (Intel Xeon).", "pydefect, finite-size charge corrections, 69 runs: 2 to 7 s each on 4 vCPUs, summing to 3.2 min.", "Its runs, timed or not, include those on the perfect crystal, and any on an element, but not those behind its hull of competing phases."]}}